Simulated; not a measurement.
{"reaction": "[Sn(OH)4]2 → 2 Sn(OH)4", "what": "Splitting the dimer of tetrahydroxotin, in the gas", "ligands": {"OH": "hydroxo"}, "about": "Each species is calculated as one uncharged molecule in vacuum, in its lowest form found, whatever its form in a real solid, liquid or vapour. Molecules are chosen to fill series, and some have never been made.", "series": ["Splitting the dimer of M(OH)4, in the gas", "Splitting the dimer of SnZ4, in the gas"], "method": {"program": "The DFT code, in Gaussian basis sets, with all electrons and scalar relativity (X2C).", "structures": "Shapes, conformers and spins were searched with the learned potential OrbMol-v2. The lowest few of each spin were then relaxed in PBE0-D3(BJ), which also gave the harmonic vibrations. That used x2c-TZVPPall on C and H, and the energies' basis on other atoms.", "energies": "Single points on those structures, each with a search for lower electronic states, in x2c-TZVPPall (quadruple zeta from K on) with added diffuse functions, and with no counterpoise correction. Open shells are unrestricted, and so is a singlet where that lowers it. Each species has the spin that is lowest in ωB97M-V, which is the main method. ωB97M(2) is a double hybrid.", "CCSD(T)": "On restricted Hartree–Fock orbitals, in x2c-TZVPPall, plus MP2's change on going to x2c-QZVPPall with added diffuse functions. Hf to Hg instead have cc-pwCVTZ-PP and cc-pwCVQZ-PP, with core potentials. The valence is correlated, with any shells just under it, and the rest is frozen. It isn't extrapolated to a complete basis.", "thermal_terms": "An ideal gas at 1 bar, of rigid rotors with PBE0-D3(BJ)'s unscaled harmonic vibrations. The entropy of modes under about 100 cm⁻¹ is damped by Grimme's formula. Only one conformer counts, so entropies and free energies of floppy molecules are rough. All the methods share these terms, and the spin–orbit shift.", "charges_and_bond_orders": "Intrinsic charges and spin populations come from the DFT code's own form of intrinsic atomic orbitals, and bond orders are Wiberg–Mayer indices in similar orbitals.", "spin_orbit_coupling": "Its shift is that of self-consistent two-component PBE0, in a triple-zeta basis with spin–orbit core potentials on heavy atoms. A light degenerate radical has its first-order lowering instead, and a free F, Cl or Br atom has its hydride's shift plus that lowering (an atom's from the DFT code's built-in PBE atom)."}, "check_against_measurements": "This reaction counts as unchecked, as the check had too few cases like it. On 20 measured enthalpies of splitting dimers (halides of Li, Na, K, Al, Ga, In, Sn and Fe, and Al2Me6), ωB97M-V is off by a mean of 5 kJ/mol (3.1%), and passes the marks that were set beforehand.", "check_of_the_search": "Of 139 random reactions that were searched again, with 2.5 times the effort and other random starts, 0 of 263 species and 2 of 32 saddles came out over 4 kJ/mol lower. The largest fall in a barrier was 41 kJ/mol (13%). The reaction enthalpies moved by a mean of 0.1 kJ/mol (0.04%). That leaves out 1 whose repeat hadn't ended.", "products_less_reactants": {"enthalpy_at_298_K_kJ_per_mol": {"ωB97M-V": 127.0, "PBE0-D3(BJ)": 117.8, "r²SCAN-D4": 133.4, "ωB97M(2)": 125.2, "CCSD(T)": 124.9}, "agreement": "The 5 values agree on its sign. They span 16 kJ/mol, or 12% of ωB97M-V's.", "its_parts_kJ_per_mol": {"ωB97M-V electronic energy": 135.9, "spin–orbit shift": -0.2, "PBE0-D3(BJ) zero-point energy": -12.4, "heating to 298 K": 3.7}, "PBE0-D3(BJ)_entropy_at_298_K_J_per_mol_K": 211, "ωB97M-V_Gibbs_energy_at_1_bar_kJ_per_mol": {"298 K": 64, "500 K": 20, "700 K": -24}, "D3(BJ)_dispersion's_part_of_PBE0's_value_kJ_per_mol": 16.3}, "ceilings_on_the_rate": {"method": "A rough ceiling, as no path was searched: the equilibrium constant, times the rate at which the two products would rejoin if every collision of hard spheres 5 Å across did so, and at most kT/h. A barrier to rejoining, a change of spin or the need to line up makes the real rate lower, perhaps by powers of ten. It's the forward rate alone, in the high-pressure limit, so a small molecule at a reactor's pressure can be far slower, and a surface far faster. The rates aren't checked against measurements, and an error of 10 kJ/mol changes one 8-fold at 300 °C. The methods share their entropies, whose error can be tenfold too, and isn't in the spread.", "200 °C": {"log10_of_the_rate_per_s": {"ωB97M-V": 6.5, "PBE0-D3(BJ)": 7.5, "r²SCAN-D4": 5.8, "ωB97M(2)": 6.7, "CCSD(T)": 6.7}, "spread_across_methods_in_powers_of_ten": 1.7, "in_ωB97M-V": {"set_by": "the products' parting", "ΔH_kJ_per_mol": 125, "log10_of_the_prefactor_of_exp(−ΔH/RT)_per_s": 20.3}}, "300 °C": {"log10_of_the_rate_per_s": {"ωB97M-V": 8.9, "PBE0-D3(BJ)": 9.8, "r²SCAN-D4": 8.3, "ωB97M(2)": 9.1, "CCSD(T)": 9.1}, "spread_across_methods_in_powers_of_ten": 1.4, "in_ωB97M-V": {"set_by": "the products' parting", "ΔH_kJ_per_mol": 124, "log10_of_the_prefactor_of_exp(−ΔH/RT)_per_s": 20.2}}, "400 °C": {"log10_of_the_rate_per_s": {"ωB97M-V": 10.6, "PBE0-D3(BJ)": 11.4, "r²SCAN-D4": 10.1, "ωB97M(2)": 10.8, "CCSD(T)": 10.8}, "spread_across_methods_in_powers_of_ten": 1.2, "in_ωB97M-V": {"set_by": "the products' parting", "ΔH_kJ_per_mol": 123, "log10_of_the_prefactor_of_exp(−ΔH/RT)_per_s": 20.2}}}, "species": [{"species": "[Sn(OH)4]2", "name": "tetrahydroxotin dimer", "formula": "H8O8Sn2", "spin": "singlet", "starts_relaxed": {"by the learned potential": 72, "by DFT, until clearly higher": 4}, "in_PBE0-D3(BJ)": {"bonds_to_the_centre": [{"ligand": "OH", "count": 2, "distances_Å": {"Sn–O": 1.964}, "bond_order": 0.7, "relaxed_force_constant_N_per_m": 318, "ligand's_intrinsic_charge_e": -0.5}, {"ligand": "OH", "count": 2, "binds": "bridging", "distances_Å": {"Sn–O": [2.065, 2.18]}, "sum_of_those_bonds'_orders": 0.83, "ligand's_intrinsic_charge_e": -0.42}, {"ligand": "OH", "count": 4, "distances_Å": {"Sn–O": 1.951}, "bond_order": 0.73, "relaxed_force_constant_N_per_m": 336, "ligand's_intrinsic_charge_e": -0.48}], "angles_degrees": {"O–Sn–O": [72, 83, 91, 94, 98, 102, 111, 119, 124, 163]}, "distance_between_the_centres_Å": 3.409, "bond_order_between_the_centres": 0.0, "centre's_charge_e": {"intrinsic": 1.86, "Bader": 2.54}, "dipole_moment_D": 0.75, "highest_filled_level_eV": -8.88, "orbital_gap_eV": 6.89, "zero_point_energy_kJ_per_mol": 290.4, "entropy_at_298_K_J_per_mol_K": 550, "strongest_harmonic_infrared_bands_[cm⁻¹,km/mol]": [[353, 222], [663, 259], [928, 320], [3872, 210], [3901, 247]], "atoms_Å": "Sn 0.000 0.000 0.000; O 0.321 1.486 1.244; H 1.255 1.673 1.359; O -0.198 -1.392 1.512; H -0.543 -1.035 2.336; O -1.597 0.699 -0.876; H -1.748 1.615 -0.629; O 1.732 -0.168 -0.870; H 1.768 -0.935 -1.445; Sn -1.282 -3.087 0.673; O -2.382 -4.231 -0.484; H -1.925 -5.030 -0.752; O -0.677 -1.873 -0.885; H -1.316 -1.797 -1.599; O -2.682 -2.467 1.882; H -3.495 -2.959 1.743; O 0.144 -4.305 1.191; H 0.832 -3.856 1.686"}}, {"species": "Sn(OH)4", "name": "tetrahydroxotin", "formula": "H4O4Sn", "spin": "singlet", "starts_relaxed": {"by the learned potential": 32, "by DFT, until clearly higher": 1}, "in_PBE0-D3(BJ)": {"bonds_to_the_centre": [{"ligand": "OH", "count": 4, "distances_Å": {"Sn–O": 1.945}, "bond_order": 0.75, "relaxed_force_constant_N_per_m": 346, "ligand's_intrinsic_charge_e": -0.47}], "angles_degrees": {"O–Sn–O": [106, 116]}, "centre's_charge_e": {"intrinsic": 1.89, "Bader": 2.48}, "dipole_moment_D": 0.01, "highest_filled_level_eV": -9.19, "orbital_gap_eV": 7.34, "zero_point_energy_kJ_per_mol": 139.0, "entropy_at_298_K_J_per_mol_K": 380, "strongest_harmonic_infrared_bands_[cm⁻¹,km/mol]": [[212, 111], [253, 169], [655, 236], [873, 290], [3898, 318]], "atoms_Å": "Sn 0.000 0.000 0.000; O -1.399 0.254 1.327; H -1.698 -0.574 1.709; O -0.589 -0.080 -1.852; H -0.525 0.768 -2.296; O 1.169 1.548 0.134; H 1.111 1.981 0.988; O 0.816 -1.722 0.389; H 1.115 -2.175 -0.403"}}], "notes_on_the_results": {"remarks": ["The dimer is bridged by 2 OH."]}, "run_times": ["search over shapes, conformers and spins, with the learned potential OrbMol-v2, 2 runs (9 to 18 atoms): 81 to 687 s each on 4 vCPUs (AMD EPYC).", "PBE0-D3(BJ) relaxations and vibrations, in the DFT code (18 atoms): 1,486 s on 8 vCPUs (AMD EPYC).", "single points in four functionals, with PBE0's charges and bond orders, in the DFT code (18 atoms): 182 s on 8 vCPUs (AMD EPYC).", "PBE0-D3(BJ) relaxations and vibrations, in the DFT code (9 atoms): 148 s on 4 vCPUs (AMD EPYC).", "single points in four functionals, with PBE0's charges and bond orders, in the DFT code (9 atoms): 79 s on 4 vCPUs (AMD EPYC).", "PBE0 single points without and with spin–orbit coupling, in the DFT code (18 atoms): 21 s on 8 vCPUs (AMD EPYC).", "CCSD(T) in a triple-zeta basis, and MP2 in a quadruple-zeta one, in the DFT code (18 atoms): 33 s on one H200.", "PBE0 single points without and with spin–orbit coupling, in the DFT code (9 atoms): 9 s on 4 vCPUs (AMD EPYC).", "CCSD(T) in a triple-zeta basis, and MP2 in a quadruple-zeta one, in the DFT code (9 atoms): 33 s on 16 vCPUs (AMD EPYC)."]}